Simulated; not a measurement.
{"title": "The resistivity that dilute Ti adds to WSi2", "method": "Plane-wave PAW DFT in our DFT code, at 570 eV with a Fermi–Dirac smearing of 0.1 eV. In a small cell of 81 sites, r²SCAN relaxed each defect from one or more shaken starts with no symmetry, and the lowest end was searched for lower electronic and magnetic states in each functional but LAK, which is run without spin, and only where r²SCAN finds no moment. A moment that gains under 0.01 eV is dropped. That form, and up to two within 0.2 eV of it, were then relaxed with their symmetry held in a large cell of 225 sites at the crystal's own lattice, which chose between them. The resistivity is that of a lone defect in the infinite metal, to all orders in the large cell's self-consistent potential (on 4×4×4 k-points), and is averaged over its equivalent sites and orientations. One at.% is one defect for each 100 of the crystal's atoms. PBEsol, RPBE and LAK take the same structure, scaled to their own volume of the crystal. It's the cold, dilute limit, with no phonons, clusters or Kondo effect, and with no spin–orbit coupling unless that is named.", "our tests": "In our r²SCAN tests on about ten symmetric defects in six good metals, a denser mesh or a smearing of 0.04 eV changed the resistivity by at most 2%, and a cell of half the size by at most 4% (or 5% for one very weak scatterer). On 28 impurities' places, about twice as many fresh starts of the same kinds found nothing lower by more than about 0.01 eV, but other kinds of start often did. The functionals' spread is no bound on the error. Where H, B, C, N, O, F, P, S, Cl or Ar stands for a host atom, it was also searched from farther off that site. That found a lower form or pair at about one site in five, as their records say. Other guests had that search only in a few roomy hosts. About 600 of the searched sites also had a wider search in VASP, which led to a still lower form or pair at about 4% of them, so some of the rest probably have one too.", "lab check": "This method passed its lab check on elemental metals. The main method differed from the measured residual resistivities of 67 solutes and vacancies, in 12 elemental metals, by 30% on average, where our limit for passing is 35%. The 6 vacancies were off by a factor of 1.6 on average (5 too high), and the 12 solutes in cobalt by a factor of 1.6 on average (11 too low). The worst was a magnetic solute, too low by a factor of 4.9 in r²SCAN, but within a quarter in three other functionals. The main method differed from 6 less certain values, among them Ru's only two, by a factor of 2.3 on average. We found no measurement for Rh, Ir or a compound.", "host": {"formula": "WSi2", "structure": "C11b", "space group": "I4/mmm (139)", "a, b and c in r²SCAN, Å": [3.212, 3.212, 7.804]}, "defects": [{"defect": "Ti on the W site", "the added resistivity in the dilute limit, in µΩ·cm per at.%, as a mean over directions": {"r²SCAN": 54.9, "PBEsol": 47.5, "RPBE": 50.4, "LAK": 60.7}, "the methods' range, as % of their mean": 25, "that resistivity along each axis, in r²SCAN": {"a": 62.7, "c": 39.3}, "that resistivity from the small cell, in r²SCAN": {"relaxed": 89.9, "with the host's atoms left on their sites": 103.0, "relaxed, with spin–orbit coupling": 103.0}, "the relaxed defect, in r²SCAN": {"nearest atoms' distances from it, Å (and those of their sites in the perfect crystal)": ["2 Si at 2.58 (2.61)", "8 Si at 2.59 (2.61)"], "largest move of a host atom, Å": 0.04, "swelling of the crystal at a fixed number of sites, Å³, from the stress": 1.0, "Bader charge, e": 1.17, "host atoms' median Bader charges, e": {"W": 0.1, "Si": -0.05}}, "search": {"starts": 1}, "doubts": ["Some of these results are doubtful; see the notes after them."], "notes_on_the_results": {"doubts": ["Defects add very much in this crystal, as they do in semimetals. The value is only the slope at vanishing concentration, with the pure, cold crystal's Fermi level. A whole at.% would shift and blur the bands, and may add far less, as it may at room temperature.", "The small cell's value is 64% higher, so the large one's may not have converged.", "In r²SCAN, PBEsol, RPBE and LAK the program warns that the defect's disturbance fills the supercell."]}}, {"defect": "Ti on the Si site", "the added resistivity in the dilute limit, in µΩ·cm per at.%, as a mean over directions": {"r²SCAN": 12.2, "PBEsol": 13.3, "RPBE": 12.6, "LAK": 11.1}, "the methods' range, as % of their mean": 18, "that resistivity along each axis, in r²SCAN": {"a": 9.05, "c": 18.6}, "that resistivity from the small cell, in r²SCAN": {"relaxed": 12.0, "with the host's atoms left on their sites": 11.7, "relaxed, with spin–orbit coupling": 12.8}, "the relaxed defect, in r²SCAN": {"nearest atoms' distances from it, Å (and those of their sites in the perfect crystal)": ["1 Si at 2.60 (2.59)", "1 W at 2.63 (2.60)", "4 Si at 2.65 (2.62)", "4 W at 2.67 (2.62)", "4 Si at 3.18 (3.21)"], "largest move of a host atom, Å": 0.05, "swelling of the crystal at a fixed number of sites, Å³, from the stress": 5.6, "Bader charge, e": 1.33, "host atoms' median Bader charges, e": {"W": 0.1, "Si": -0.05}}, "search": {"starts": 1}, "doubts": ["Some of these results are doubtful; see the notes after them."], "notes_on_the_results": {"doubts": ["Defects add very much in this crystal, as they do in semimetals. The value is only the slope at vanishing concentration, with the pure, cold crystal's Fermi level. A whole at.% would shift and blur the bands, and may add far less, as it may at room temperature."]}}], "where it sits": {"about": "Each place's energy over the lowest one's, in eV, with any host atom that it replaces returned to the crystal. Vibrations are left out, and this doesn't say how much dissolves. The energies depend on the host's chemical potentials, and are given at the two outer bounds, where one of its own point defects costs nothing. A compound that forms a second phase first can stop an eV or more short of either. A functional is left out if those defects lack it, or if in it they would form by themselves. A place that is lowest at both bounds is lowest at any composition, and otherwise these don't settle it.", "at the bound that is rich in W": {"on the W site": {"r²SCAN": 2.67, "PBEsol": 2.33, "RPBE": 2.24}, "on the Si site": {"r²SCAN": 0.0, "PBEsol": 0.0, "RPBE": 0.0}}, "at the bound that is rich in Si": {"on the W site": {"r²SCAN": 0.0, "PBEsol": 0.0, "RPBE": 0.0}, "on the Si site": {"r²SCAN": 5.6, "PBEsol": 5.56, "RPBE": 5.05}}, "halfway between those": {"on the W site": {"r²SCAN": 0.0, "PBEsol": 0.0, "RPBE": 0.0}, "on the Si site": {"r²SCAN": 1.46, "PBEsol": 1.62, "RPBE": 1.4}}}, "series": ["The resistivity of Ti in place of an atom in conductors for wiring (those whose own defects typically add over 60 µΩ·cm per at.%)", "The resistivity of foreign atoms on the W site of WSi2", "The resistivity of foreign atoms on the Si site of WSi2"], "structures, in r²SCAN": {"crystal": {"primitive vectors, Å": [[0.0, -3.2116, 0.0], [-3.2116, 0.0, 0.0], [1.6058, -1.6058, -3.902]], "atoms, Å": ["W 0 0 0", "Si -1.6058 -1.6058 -1.289", "Si 0 -3.2116 -2.6131"], "supercell, in primitive vectors": [[0, 5, 0], [-5, 0, 0], [-4, -1, 3]]}, "Ti on the W site": {"place in the crystal, Å": [0.0, 0.0, 0.0], "nearest atoms, from there": ["Ti 0 0 0", "Si 0 0 2.577", "Si 0 0 -2.577", "Si 1.592 1.592 1.28", "Si -1.592 1.592 1.28", "Si 1.592 -1.592 1.28", "Si -1.592 -1.592 1.28", "Si -1.592 1.592 -1.28", "Si 1.592 1.592 -1.28", "Si -1.592 -1.592 -1.28", "Si 1.592 -1.592 -1.28", "W 0 -3.227 0", "W 0 3.227 0", "W -3.227 0 0", "W 3.227 0 0", "Si 0 3.212 2.612", "Si 3.212 0 2.612", "Si -3.212 0 2.612", "Si 0 -3.212 2.612", "Si 0 3.212 -2.612", "Si -3.212 0 -2.612", "Si 3.212 0 -2.612", "Si 0 -3.212 -2.612"]}, "Ti on the Si site": {"place in the crystal, Å": [-1.606, -1.606, -1.289], "nearest atoms, from there": ["Ti 0 0 -0.014", "Si 0 0 2.585", "W 0 0 -2.647", "W 1.63 -1.63 1.325", "W -1.63 -1.63 1.325", "Si 1.62 1.62 -1.349", "Si -1.62 1.62 -1.349", "W 1.63 1.63 1.325", "Si 1.62 -1.62 -1.349", "W -1.63 1.63 1.325", "Si -1.62 -1.62 -1.349", "Si 0 -3.18 -0.004", "Si 0 3.18 -0.004", "Si -3.18 0 -0.004", "Si 3.18 0 -0.004", "Si 0 3.222 2.595", "Si -3.222 0 2.595", "Si 3.222 0 2.595", "Si 0 -3.222 2.595", "W 0 3.228 -2.628", "W 3.228 0 -2.628", "W -3.228 0 -2.628", "W 0 -3.228 -2.628"]}}, "run_times": ["r²SCAN relaxation of the perfect crystal in our DFT code (3 atoms): 11 s on 8 vCPUs (AMD EPYC).", "r²SCAN relaxations from several starts, without symmetry, in our DFT code, 2 runs (81 atoms): 776 to 863 s each on 16 vCPUs (Intel Xeon).", "r²SCAN search for lower electronic states in our DFT code, 2 runs (81 atoms): 550 to 731 s each on 16 vCPUs (Intel Xeon, Intel Xeon 6975P-C).", "PBEsol stresses of the perfect crystal, for its volume, in our DFT code (3 atoms): 13 s on 8 vCPUs (AMD EPYC).", "PBEsol search for lower electronic states in our DFT code, 2 runs (81 atoms): 191 to 224 s each on 16 vCPUs (Intel Xeon 6975P-C, Intel Xeon Platinum 8488C).", "RPBE stresses of the perfect crystal, for its volume, in our DFT code (3 atoms): 18 s on 8 vCPUs (AMD EPYC).", "RPBE search for lower electronic states in our DFT code, 2 runs (81 atoms): 217 to 473 s each on 16 vCPUs (Intel Xeon).", "r²SCAN relaxation in our DFT code, 2 runs (225 atoms): 169 to 475 s each on 16 vCPUs (Intel Xeon, Intel Xeon 6975P-C).", "r²SCAN residual resistivity in our DFT code, 6 runs (81 to 225 atoms): 84 to 1,183 s each on 16 vCPUs (AMD EPYC, AMD EPYC 9755, Intel Xeon, Intel Xeon 6975P-C).", "PBEsol residual resistivity in our DFT code, 2 runs (225 atoms): 559 to 701 s each on 16 vCPUs (Intel Xeon, Intel Xeon 6975P-C).", "RPBE residual resistivity in our DFT code (225 atoms): 676 s on 16 vCPUs (Intel Xeon Platinum 8375C).", "LAK stresses of the perfect crystal, for its volume, in our DFT code (3 atoms): 16 s on 8 vCPUs (AMD EPYC).", "LAK residual resistivity in our DFT code, 2 runs (225 atoms): 667 to 843 s each on 16 vCPUs (AMD EPYC 9755, Intel Xeon).", "r²SCAN+SOC residual resistivity in our DFT code, 2 runs (81 atoms): 696 to 858 s each on 16 vCPUs (Intel Xeon).", "r²SCAN single point on the perfect supercell in our DFT code, 2 runs (81 to 225 atoms): 11 to 48 s each on 16 vCPUs (AMD EPYC).", "PBEsol single point on the perfect supercell in our DFT code (225 atoms): 42 s on 16 vCPUs (AMD EPYC).", "RPBE single point on the perfect supercell in our DFT code (225 atoms): 44 s on 16 vCPUs (AMD EPYC).", "r²SCAN stresses of the perfect crystal, for its volume, in our DFT code (3 atoms): 19 s on 8 vCPUs (AMD EPYC).", "RPBE residual resistivity in our DFT code, in which at least one calculation stopped for want of memory: 430 s on 16 vCPUs (Intel Xeon).", "RPBE residual resistivity in our DFT code (225 atoms): 24 s on one H100."]}